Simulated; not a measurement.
{"formula": "LaCoN", "space_group": "P4_2/mmc", "property": "Bader charges", "method": {"name": "r²SCAN, with Bader's analysis of the density", "program": "our DFT code", "known_error": "In our tests on over 100 crystals, our DFT code's and VASP's mean charges of an element differed by 0.01 e in the median, and by about 0.3 e at most, in perchlorates, where our DFT code's match a calculation with all the electrons."}, "notes": ["A Bader charge is not an oxidation state: in a salt it's usually smaller, and in an alloy it also counts how the atoms share the space.", "Our own script averages the atoms' charges, and gives any maximum of the density on a bond between two like atoms of a non-metal or metalloid to those atoms.", "Electrons between the atoms, as in an electride, count as an atom's unless the density has a maximum there.", "The remaining notes are on the crystal's structure and ground state.", "r²SCAN can give a metal moments that are too large, or that the real one lacks, and can choose the wrong order.", "r²SCAN puts the magnetic metals Cr, Fe and Co too low in energy beside many of their compounds, so this crystal's energy above the hull may be too high."], "caution": "The crystal's structure or ground state is in some doubt; see the notes after the results.", "structure": {"cell": {"a": 3.656, "c": 7.468}, "sites": [["La", "2e", 0, 0, 0.25], ["Co", "2b", 0.5, 0.5, 0], ["N", "2c", 0, 0.5, 0]], "relaxed_in": "r²SCAN", "starting_structure": "a calculated one from the Alexandria database"}, "values": {"mean_charges_e": {"La": 1.61, "Co": -0.02, "N": -1.59}, "mean_basin_volumes_Å3": {"La": 20.4, "Co": 17.3, "N": 12.2}}, "ground_state": {"method": "r²SCAN", "program": "our DFT code", "energy_above_hull_meV_per_atom": 172, "magnetic_order": "antiferromagnetic"}, "notes_on_the_results": {"notes": ["The remaining notes are on the crystal's structure and ground state.", "In its magnetic order, a distortion shifts atoms by up to 0.02 Å, which is averaged out in the structure that is given."]}, "run_times": {"this_property": ["Our DFT code, r²SCAN single point with Bader charges (12 atoms, 484 k-points, spin-polarised): 23 s on 16 vCPUs (Intel Xeon)."]}}